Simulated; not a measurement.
{"formula": "Nb7Fe3B8", "space_group": "P6/mmm", "property": "magnetic ground state among collinear orders", "method": {"name": "r²SCAN", "program": "dft", "known_error": "On metals of V to Ni other than oxides and halides in our tests, it told rightly whether a magnet has a net moment or is an antiferromagnet in 82 of 96, made strong magnets' net moments 14% too large on average, and gave moments to 13 of 22 that have no magnetic order. Its competing phases and elements may have used any of our builds. Put on one zero, their energies agreed within 0.13 meV per atom in nine of ten, but about one magnetic run in fifty ended in another state."}, "notes": ["The moments are spins alone, and a site's is that within a sphere whose radius is about 0.4 of its atom's shortest bond.", "A label such as Nb2 counts that element's sites, in the structure's order.", "Moments that are too large can reverse the polarisation's sign, as they do in iron.", "r²SCAN puts the magnetic metals Cr, Fe and Co too low in energy beside many of their compounds, so one that has been made can seem unstable, most of all where that element is among its competing phases.", "In our tests r²SCAN made most magnetic metals' net moments too large, a few by over half. A weak moment can be several times too large, and even a large one may not be real."], "caution": "Some of these results are doubtful; see the notes after them.", "values": {"magnetic_order": "ferrimagnetic", "kind_of_order_is_decided_in_this_method": true, "net_moment_μB_per_formula_unit": 2.15, "magnetisation_T": 0.13, "site_moments_μB": {"Nb2": [0.01, -0.01], "Fe": [2.27, -2.29]}, "spin_polarisation_at_fermi_level_percent": -10, "list_of_orders": [{"order": "the ground state's order (spins opposed in none of the Fe–Fe pairs at 3.27 Å, 2/3 at 4.18 Å and 2/3 at 7.25 Å)", "energy_meV_per_magnetic_atom": -27}, {"order": "spins opposed in none of the Fe–Fe pairs at 3.27 Å, 2/3 at 4.18 Å and 1/3 at 7.25 Å", "energy_meV_per_magnetic_atom": -13.8}, {"order": "parallel spins", "energy_meV_per_magnetic_atom": 0}, {"order": "spins opposed in none of the Fe–Fe pairs at 3.27 Å, 1/3 at 4.18 Å and 2/3 at 7.25 Å", "energy_meV_per_magnetic_atom": 2.5}, {"order": "spins opposed in all of the Fe–Fe pairs at 3.27 Å, none at 4.18 Å and none at 7.25 Å", "energy_meV_per_magnetic_atom": 22}]}, "structure": {"cell": {"a": 8.36, "c": 3.282}, "sites": [["Nb", "1a", 0, 0, 0], ["Nb", "6l", 0.2119, 0.4238, 0], ["Fe", "3g", 0.5, 0, 0.5], ["B", "2d", "1/3", "2/3", 0.5], ["B", "6k", 0.2173, 0, 0.5]], "relaxed_in": "r²SCAN", "starting_structure": "a calculated one from the Open Quantum Materials Database"}, "ground_state": {"method": "r²SCAN", "program": "dft", "energy_above_hull_meV_per_atom": 6}, "notes_on_the_results": {"notes": ["By their coarse meshes of k-points, the list's energies can be several meV off.", "The polarisation is averaged over about 0.1 eV, and is negative since it favours the minority spin.", "Spins are parallel out to 3.28 Å, and opposed in 2/3 of the Fe–Fe pairs at 4.18 Å and in 2/3 at 5.31 Å.", "This is the lowest state found from 11 collinear starts. The list's distances and energies, per Fe, are from rougher runs with fewer k-points, on the structure relaxed from parallel spins. With the two compared states relaxed and with the full k-points, this state lies 29 meV per Fe below parallel spins. The list leaves out further states, from +51 up.", "By our own fit to the orders' energies, the couplings compete. So a non-collinear order, which this search leaves out, is likely to be lower."]}}